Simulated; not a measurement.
{"what": "The least recoil energy that knocks AlBr₂ off a surface, as in sputtering and in the ion step of plasma atomic layer etching", "surface": "bare Al(111), then modified (added Br: 4 in the cell, or 4.8 per nm²)", "kick": "It's given to the group AlBr₂, led by its Al, along the outward normal. All its atoms get the same velocity, whereas a real collision usually hits one. Of a recoil of the Al alone, only 14% would be the motion of the group as a whole, so its threshold could be quite different.", "series": "Other records change the material, its ending, the modifier, its coverage, the kicked atoms or the angle.", "method": "Born–Oppenheimer molecular dynamics in plane-wave PAW DFT, with r²SCAN in VASP, a cutoff of 400 eV and no dipole correction. It has a shifted 2×2 mesh, Gaussian smearing of 0.2 eV, whose free energy it follows, and the PAW files Al and Br.", "search": "The kicked atoms are given one common velocity, and the rest start still, at 0 K. Velocity Verlet moves them on VASP's forces, with no thermostat and a time step that keeps each move under about 0.1 Å. As bonds stretch, the electrons are solved again from spin-polarised starts, and a lower state is taken. A trial near the threshold then goes back to about where that state became the lower. The energy that it still gains is added to the outward motion of the kicked atoms and their ligands. A trial ends once the leading atom has turned back, or has come clear, with whatever it carries, by 2.5 Å more than the covalent radii's sum and at least 4 Å, or by 0.8 Å less once it's over the whole slab and pulled by under 0.2 eV/Å. One that does neither in 1.6 ps or 700 steps, or that nears the slab's next image, counts as not leaving. One that is clear counts as leaving if it has energy to spare. That is its kinetic energy along the normal, less the binding that remains and the numerical drift of the total energy, of which a hot molecule, or one with atoms that weren't kicked, is charged only its rise's share. The binding comes from the slab and the fragment calculated apart, each neutral and as it stands. Kicks are tried until one that takes it off and one that doesn't lie within 6%. That assumes that a stronger kick never does less, which can fail where the atom runs into others or can take them with it. Where that seemed likely, a weaker kick was tried too.", "limits": "This is one site and one direction, and counts only the first flight. What leaves is taken to be neutral, and the electrons stay in their lowest state that was found. Their total spin is free to change, which a real flight may be too quick for, and would then cost more. There are no vibrations, which would spread the threshold, and no spin–orbit coupling, which would lower it for a heavy open-shell atom. It isn't the ion energy at which sputtering begins, since an ion passes on only part of its energy, and that has to be turned outwards.", "check_against_measurements": "Three thresholds in r²SCAN were checked against electron-beam damage. A threshold's largest part is the energy to free an atom, which was checked by 24 elements' cohesive energies, without zero-point or spin–orbit terms. In r²SCAN those are a mean of 0.36 eV (6%) off, and the differences between elements 0.51 eV (25%), of which 94% have the right sign. The three thresholds meet the marks that were set beforehand, but those differences miss theirs, of 20%, so a comparison between elemental solids is rough. Al's own cohesive energy is 3.61 eV, 6.5% over the measured one (Kittel, 2005). Its bonds to other elements weren't checked.", "slab": "Al₆₀Br₄, over 83 Å². The slab was cut from the bulk crystal, with 5 atomic layers. The lowest 2 are held at the bulk's places. The modified layer is the lowest, in r²SCAN+rVV10 in our DFT code, of those that learned potentials proposed after 8,009 trial structures. A plasma leaves a layer that is less ordered, and often thicker. Its lattice is r²SCAN+rVV10's, from our DFT code. Its free atoms were relaxed in r²SCAN in VASP, to a largest force of 0.04 eV/Å.", "threshold_in_r²SCAN": {"eV": 4.64, "between_eV": [4.516, 4.764], "found": "as the middle of those two kicks, to within 2.7%", "the_Al_leaves_just_above_it_as": "AlBr₃"}, "the_kicked_atoms": {"about": "In r²SCAN, before the kick. Bonds are judged by distance, up to 1.25 times the covalent radii's sum, but none is counted between a compound's cations, and only one for an H on a non-metal. Bader's charges scatter by about 0.1 e between like atoms.", "kicked_mass_Da": 186.8, "depth_of_the_Al_under_the_highest_atom_Å": 0.98, "bonds_to_the_rest_Å": {"Al–Al": [2.57], "Al–Br": [2.43]}, "bonds_within_the_group_Å": {"Al–Br": [2.3, 2.31]}, "Bader_charges_e": {"the_kicked_Al": 1.98, "the_whole_group": 0.43, "mean_of_the_atoms_that_hold_it": {"Al": -0.36, "Br": -0.81}}}, "frozen_removal_energy": {"about": "The energy to take the kicked atoms far away with every atom frozen, theirs and the slab's, as single points on the r²SCAN structure. The slab and the free atoms are each neutral, and each the lowest that a few starting spins led to. The other methods start from r²SCAN's electronic states, and only rVV10 has long-range dispersion. Nothing relaxes, so it's more than a desorption energy.", "eV": {"r²SCAN": 2.51, "r²SCAN+rVV10": 2.85, "PBEsol": 2.69, "RPBE": 1.85}, "the_methods": "agree that it costs energy", "spread_eV": 1.0, "spread_%_of_r²SCAN's": 40.0, "moments_in_r²SCAN_μB": {"free AlBr₂": 1, "the slab that is left": 0.0}}, "trials_in_r²SCAN": [{"kick_eV": 3.811, "outcome": "the Al turned back", "after_fs": 370, "steps_calculated": 97, "highest_rise_of_the_group's_centre_Å": 3.14, "drift_of_the_total_energy_%_of_the_kick": -0.4}, {"kick_eV": 4.516, "outcome": "the Al turned back", "after_fs": 405, "steps_calculated": 106, "highest_rise_of_the_group's_centre_Å": 3.48, "drift_of_the_total_energy_%_of_the_kick": -0.6}, {"kick_eV": 4.764, "outcome": "AlBr₃ leaves", "after_fs": 429, "steps_calculated": 112, "highest_rise_of_the_group's_centre_Å": 4.04, "kinetic_energy_along_the_normal_eV": 0.08, "binding_that_remains_eV": 0.06, "spare_eV": 0.04, "drift_of_the_total_energy_%_of_the_kick": -1.3}], "the_slowest_flight_that_left": {"about": "In r²SCAN, after the kick of 4.764 eV. The rise, the kinetic energy and the pull are along the normal, for the centre of mass of the kicked atoms with any ligands that hung on them, less any that have broken away. Their moment is that within the PAW spheres, which hold only part of it.", "columns": ["fs", "rise_Å", "kinetic_energy_eV", "the_cell's_potential_energy_eV", "pull_back_eV_per_Å", "moment_μB"], "rows": [[23.44, 0.51, 4.37, 0.32, 1.16, 0.0], [50.71, 1.07, 3.63, 0.8, 1.46, 0.0], [77.98, 1.57, 2.86, 1.33, 1.67, 0.0], [105.25, 2.0, 2.12, 1.82, 1.73, 0.0], [144.21, 2.51, 1.29, 2.33, 1.36, 0.0], [194.86, 3.03, 0.81, 2.84, 1.02, 0.0], [268.88, 3.51, 0.12, 3.63, 1.58, 0.0], [413.02, 4.0, 0.06, 3.02, 1.46, 0.0]], "hardest_pull_eV_per_Å": 1.73, "at_a_rise_of_Å": 2.0, "as_AlBr₃_comes_clear": {"angle_from_the_normal_deg": 22, "kinetic_energy_of_its_sideways_motion_eV": 0.01, "kinetic_energy_of_its_rotation_and_vibration_eV": 0.47, "kinetic_energy_of_the_slab_eV": 1.39, "largest_move_of_an_atom_of_the_slab_Å": 3.81}}, "tests_of_the_method": {"The frozen removal energy in r²SCAN on a shifted 4×4 mesh": {"eV": 2.51, "difference_eV": 0.0, "difference_%": 0.1}}, "structure": {"about": "In Å, with atoms counted from 0.", "cell": [[9.77, 0.0, 0.0], [-4.885, 8.461, 0.0], [0.0, 0.0, 26.7]], "symbols": ["Al", "Al", "Al", "Al", "Al", "Al", "Al", "Al", "Al", "Al", "Al", "Al", "Al", "Al", "Al", "Al", "Al", "Al", "Al", "Al", "Al", "Al", "Al", "Al", "Al", "Al", "Al", "Al", "Al", "Al", "Al", "Al", "Al", "Al", "Al", "Al", "Al", "Al", "Al", "Al", "Al", "Al", "Al", "Al", "Al", "Al", "Al", "Al", "Al", "Al", "Al", "Al", "Al", "Al", "Al", "Al", "Al", "Al", "Al", "Al", "Br", "Br", "Br", "Br"], "positions": [[-1.628, 2.82, 2.0], [-1.628, 5.64, 2.0], [-4.071, 7.051, 2.0], [0.814, 1.41, 2.0], [0.814, 4.23, 2.0], [3.256, 0.0, 2.0], [3.256, 2.82, 2.0], [3.256, 5.64, 2.0], [0.814, 7.051, 2.0], [5.699, 1.41, 2.0], [5.699, 4.23, 2.0], [8.141, 0.0, 2.0], [-0.814, 1.41, 4.303], [-0.814, 4.23, 4.303], [-3.256, 5.64, 4.303], [1.628, 0.0, 4.303], [1.628, 2.82, 4.303], [-0.814, 7.051, 4.303], [4.071, 1.41, 4.303], [4.071, 4.23, 4.303], [1.628, 5.64, 4.303], [6.513, 0.0, 4.303], [6.513, 2.82, 4.303], [4.071, 7.051, 4.303], [-0.031, -0.027, 6.665], [-0.014, 2.808, 6.657], [-2.437, 4.213, 6.678], [-2.434, 7.03, 6.662], [2.438, 1.369, 6.661], [0.0, 5.636, 6.702], [4.876, -0.017, 6.694], [4.887, 2.785, 6.678], [2.418, 4.213, 6.659], [2.431, 7.045, 6.68], [7.321, 1.383, 6.655], [4.869, 5.614, 6.645], [-4.072, 7.034, 9.017], [0.792, 1.399, 9.017], [-1.628, 2.777, 9.02], [-1.636, 5.627, 9.027], [3.299, -0.016, 9.109], [0.808, 4.213, 9.035], [0.824, 7.057, 9.125], [5.694, 1.376, 9.1], [3.25, 2.816, 9.005], [3.238, 5.637, 9.013], [8.11, 0.018, 9.114], [5.688, 4.214, 8.999], [-3.252, 5.659, 11.376], [-0.821, 6.943, 11.44], [1.629, 2.8, 11.354], [1.615, 5.55, 11.374], [4.077, 1.514, 11.396], [4.064, 4.241, 11.374], [1.639, 0.001, 11.304], [-0.794, 1.415, 11.56], [-0.813, 4.192, 11.371], [8.94, -1.306, 13.842], [4.071, 7.016, 11.273], [6.506, 2.902, 11.318], [3.711, 9.535, 14.163], [7.213, -2.47, 14.818], [10.978, -1.855, 14.769], [-0.122, 8.524, 13.296]], "held_atoms": [0, 1, 2, 3, 4, 5, 6, 7, 8, 9, 10, 11, 12, 13, 14, 15, 16, 17, 18, 19, 20, 21, 22, 23], "kicked_atoms": [57, 61, 62], "direction_of_the_kick": [0, 0, 1], "moves_of_over_0.2_Å_by_the_end_of_the_trial_at_4.764_eV": {"Al 43": [-0.01, 0.04, 0.3], "Al 46": [-0.03, 0.02, -0.28], "Al 48": [-0.01, 0.2, 0.08], "Al 52": [-0.09, -0.02, 0.25], "Al 53": [-0.24, 0.0, 0.17], "Al 55": [-0.13, 0.03, -0.35], "Al 57": [0.05, 0.66, 3.87], "Al 58": [1.64, -2.59, 2.26], "Al 59": [-0.04, -0.02, 0.3], "Br 60": [0.47, -1.75, 1.28], "Br 61": [-0.2, 1.54, 4.0], "Br 62": [-0.05, 1.58, 4.13], "Br 63": [-0.23, -0.13, 0.37]}}, "run_times": ["r²SCAN relaxation in VASP (64 atoms): 638 s on 32 vCPUs (AMD EPYC).", "single point in VASP (r²SCAN), 5 runs (60 to 64 atoms): 191 to 861 s each on 32 vCPUs (AMD EPYC, Intel Xeon).", "single points of a free atom or molecule in VASP, in several spin states (r²SCAN), 2 runs (3 to 4 atoms): 47 to 105 s each on 16 vCPUs (AMD EPYC, Intel Xeon).", "a leg of a r²SCAN trajectory in VASP, 3 runs (64 atoms): 3,153 to 4,423 s each on 32 vCPUs (AMD EPYC).", "single points in VASP (r²SCAN, r²SCAN+rVV10, PBEsol, RPBE), 2 runs (61 to 64 atoms): 300 to 462 s each on 32 vCPUs (AMD EPYC).", "single points of a free atom or molecule in VASP, in several spin states (r²SCAN, r²SCAN+rVV10, PBEsol, RPBE) (3 atoms): 110 s on 16 vCPUs (Intel Xeon).", "r²SCAN single point in VASP, with Bader's charges by critic2 (64 atoms): 259 s on 32 vCPUs (AMD EPYC)."]}